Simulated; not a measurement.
{"series": "As in place of Si, at charge +1, at the grain boundaries of Si (diamond)", "what_changes": "the boundary", "about": "These values are gathered from the members' own records, and the series may have further members that aren't given here. A pair of members is compared in the methods that have both. The methods disagree on it if two put it in opposite orders, each by more than any stated margin, and it's otherwise too close to tell if one is within that margin. Signs are counted likewise. A percentage is null where the mean size is within the margin. Agreement between methods doesn't show that they're right.", "quantities": [{"quantity": "segregation energy, in eV: the guest's lowest form at the boundary less its lowest in the bulk, so negative where it's bound", "methods_and_checks": ["r²SCAN relaxations, from a learned potential's search, with the other methods as single points on those structures, scaled to their own lattices. They're at 0 K, with one guest in a small periodic cell. DD-PBE0 is the dielectric-dependent hybrid, with 8.5% of exact exchange, from r²SCAN's ε∞ of the crystal. A guest is kept to its named sort of site, in the bulk too, though it may prefer another. In our tests on 11 cases in semiconductors, twice the area moved the lowest segregation energy by 0.02 eV on average (5% of the mean size, and at most 0.15 eV). Harder searches on other potentials found a form over 0.05 eV lower, in the bulk or at the boundary, in none of 20 random cases. Too few measurements could be compared to pass or fail our segregation energies in semiconductors. The mean error of r²SCAN was 0.62 eV for 3 enthalpies in polycrystalline Si (52% of their size, with all of ours too weakly bound). The median of three of our higher-energy boundaries stood for a polycrystal."], "members": [{"member": "Σ3 (111)[1-10] symmetric tilt boundary", "r²SCAN": -0.02, "HSE06": -0.01, "DD-PBE0": -0.02, "PBEsol": -0.02}, {"member": "Σ9 (221)[1-10] symmetric tilt boundary", "r²SCAN": -0.13, "HSE06": -0.14, "DD-PBE0": -0.12, "PBEsol": -0.12}, {"member": "Σ19 (331)[1-10] symmetric tilt boundary", "r²SCAN": -0.15, "HSE06": -0.15, "DD-PBE0": -0.14, "PBEsol": -0.14}, {"member": "Σ5 (310)[001] symmetric tilt boundary", "r²SCAN": -0.14, "HSE06": -0.13, "DD-PBE0": -0.13, "PBEsol": -0.13}, {"member": "Σ5 (210)[001] symmetric tilt boundary", "r²SCAN": -0.14, "HSE06": -0.13, "DD-PBE0": -0.13, "PBEsol": -0.12}, {"member": "Σ3 (112)[1-10] symmetric tilt boundary", "r²SCAN": -0.18, "HSE06": -0.18, "DD-PBE0": -0.16, "PBEsol": -0.16}, {"member": "Σ13 (510)[001] symmetric tilt boundary", "r²SCAN": -0.19, "HSE06": -0.18, "DD-PBE0": -0.17, "PBEsol": -0.17}, {"member": "Σ7 (321)[-111] symmetric tilt boundary", "r²SCAN": -0.31, "HSE06": -0.31, "DD-PBE0": -0.29, "PBEsol": -0.28}, {"member": "Σ5 (001) twist boundary", "r²SCAN": -0.26, "HSE06": -0.26, "DD-PBE0": -0.24, "PBEsol": -0.24}], "agreement": {"margin": 0.05, "all methods": {"on_each_member's_sign": {"agree": 8, "disagree": 0, "too_close_to_tell": 1}, "on_each_pair's_order": {"agree": 20, "disagree": 0, "too_close_to_tell": 16}}, "HSE06 against r²SCAN": {"on_each_member's_sign": {"agree": 8, "disagree": 0, "too_close_to_tell": 1}, "on_each_pair's_order": {"agree": 20, "disagree": 0, "too_close_to_tell": 16}, "mean_difference": 0.00333, "mean_absolute_difference_as_percent_of_the_mean_size": 3.3, "mean_absolute_difference_in_changes_between_members_as_percent_of_their_mean_size": 8.3}, "DD-PBE0 against r²SCAN": {"on_each_member's_sign": {"agree": 8, "disagree": 0, "too_close_to_tell": 1}, "on_each_pair's_order": {"agree": 20, "disagree": 0, "too_close_to_tell": 16}, "mean_difference": 0.0133, "mean_absolute_difference_as_percent_of_the_mean_size": 7.9, "mean_absolute_difference_in_changes_between_members_as_percent_of_their_mean_size": 8.3}, "PBEsol against r²SCAN": {"on_each_member's_sign": {"agree": 8, "disagree": 0, "too_close_to_tell": 1}, "on_each_pair's_order": {"agree": 20, "disagree": 0, "too_close_to_tell": 16}, "mean_difference": 0.0156, "mean_absolute_difference_as_percent_of_the_mean_size": 9.2, "mean_absolute_difference_in_changes_between_members_as_percent_of_their_mean_size": 10.7}}}]}